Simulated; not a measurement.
{"formula": "C9H9NO2S", "space_group": "P-1", "property": "electric field gradients and quadrupole couplings", "method": {"name": "r²SCAN+rVV10", "program": "dft", "known_error": "In our tests on 74 crystals, 83 quadrupole couplings of various elements lay typically 10% from the measured ones, and within 25% four times in five, though small ones can be far off."}, "notes": ["The gradients are for atoms at rest. Vzz is the tensor's principal value of largest size. A coupling is the size of eQVzz/h, for the isotope's tabulated quadrupole moment Q (Stone, IAEA, INDC(NDS)-0833, 2021). A site's number counts its element's sites in the structure's order.", "Our tests had no ²H, and no ¹⁴N in a molecule. Where water or a CH₃, NH₃ or NH₄ group turns, a measured coupling is an average, and can be far smaller.", "The remaining notes are on the crystal's structure and ground state.", "In a crystal of molecules, the gap in r²SCAN+rVV10 was typically 35 to 45% narrower than by G₀W₀ in our tests."], "structure": {"cell": {"a": 5.435, "b": 8.09, "c": 10.355, "alpha": 79.96, "beta": 85.8, "gamma": 74.44}, "sites": [["C", "2i", 0.0216, 0.1238, 0.215], ["C", "2i", 0.0325, 0.8392, 0.1686], ["C", "2i", 0.1377, 0.9809, 0.1546], ["C", "2i", 0.1559, 0.6801, 0.1059], ["C", "2i", 0.1929, 0.1583, 0.7568], ["C", "2i", 0.1873, 0.7185, 0.4945], ["C", "2i", 0.2027, 0.8761, 0.7114], ["C", "2i", 0.3108, 0.0159, 0.6966], ["C", "2i", 0.3883, 0.6924, 0.0315], ["H", "2i", -0.0116, 0.7229, 0.5215], ["H", "2i", 0.0206, 0.6585, 0.0411], ["H", "2i", 0.1044, 0.2334, 0.2029], ["H", "2i", 0.2045, 0.838, 0.4317], ["H", "2i", 0.2026, 0.5635, 0.1809], ["H", "2i", 0.2739, 0.2689, 0.7454], ["H", "2i", 0.274, 0.6058, 0.4467], ["H", "2i", 0.311, 0.982, 0.096], ["H", "2i", 0.4866, 0.0116, 0.6394], ["O", "2i", 0.3161, 0.5385, 0.725], ["O", "2i", 0.3839, 0.3018, 0.3965], ["N", "2i", 0.4272, 0.2933, 0.0267], ["S", "2i", 0.3553, 0.6914, 0.6393]], "relaxed_in": "r²SCAN+rVV10", "starting_structure": "a measured one from the Crystallography Open Database"}, "values": {"sites": {"C1": {"Vzz_1e21_V_per_m2": 3.36, "asymmetry": 0.22}, "C2": {"Vzz_1e21_V_per_m2": 2.82, "asymmetry": 0.67}, "C3": {"Vzz_1e21_V_per_m2": 2.92, "asymmetry": 0.08}, "C4": {"Vzz_1e21_V_per_m2": 1.97, "asymmetry": 0.49}, "C5": {"Vzz_1e21_V_per_m2": 2.95, "asymmetry": 0.16}, "C6": {"Vzz_1e21_V_per_m2": 2.1, "asymmetry": 0.26}, "C7": {"Vzz_1e21_V_per_m2": -2.13, "asymmetry": 0.07}, "C8": {"Vzz_1e21_V_per_m2": 3.1, "asymmetry": 0.16}, "C9": {"Vzz_1e21_V_per_m2": -3.89, "asymmetry": 0.01}, "H1": {"Vzz_1e21_V_per_m2": 2.67, "asymmetry": 0.03, "isotope": "2H", "quadrupole_coupling_size_MHz": 0.184, "highest_NQR_line_MHz": 0.14}, "H2": {"Vzz_1e21_V_per_m2": 2.59, "asymmetry": 0.04, "isotope": "2H", "quadrupole_coupling_size_MHz": 0.179, "highest_NQR_line_MHz": 0.136}, "H3": {"Vzz_1e21_V_per_m2": 2.8, "asymmetry": 0.05, "isotope": "2H", "quadrupole_coupling_size_MHz": 0.194, "highest_NQR_line_MHz": 0.148}, "H4": {"Vzz_1e21_V_per_m2": 2.81, "asymmetry": 0.04, "isotope": "2H", "quadrupole_coupling_size_MHz": 0.194, "highest_NQR_line_MHz": 0.147}, "H5": {"Vzz_1e21_V_per_m2": 2.65, "asymmetry": 0.05, "isotope": "2H", "quadrupole_coupling_size_MHz": 0.183, "highest_NQR_line_MHz": 0.139}, "H6": {"Vzz_1e21_V_per_m2": 2.74, "asymmetry": 0.07, "isotope": "2H", "quadrupole_coupling_size_MHz": 0.189, "highest_NQR_line_MHz": 0.145}, "H7": {"Vzz_1e21_V_per_m2": 2.73, "asymmetry": 0.05, "isotope": "2H", "quadrupole_coupling_size_MHz": 0.189, "highest_NQR_line_MHz": 0.144}, "H8": {"Vzz_1e21_V_per_m2": 2.82, "asymmetry": 0.06, "isotope": "2H", "quadrupole_coupling_size_MHz": 0.195, "highest_NQR_line_MHz": 0.149}, "H9": {"Vzz_1e21_V_per_m2": 2.91, "asymmetry": 0.06, "isotope": "2H", "quadrupole_coupling_size_MHz": 0.201, "highest_NQR_line_MHz": 0.154}, "O1": {"Vzz_1e21_V_per_m2": 12.2, "asymmetry": 0.19, "isotope": "17O", "quadrupole_coupling_size_MHz": 7.54, "highest_NQR_line_MHz": 2.25}, "O2": {"Vzz_1e21_V_per_m2": 12.2, "asymmetry": 0.16, "isotope": "17O", "quadrupole_coupling_size_MHz": 7.56, "highest_NQR_line_MHz": 2.26}, "N": {"Vzz_1e21_V_per_m2": -7.78, "asymmetry": 0.08, "Vzz_axis": "towards a neighbouring C", "isotope": "14N", "quadrupole_coupling_size_MHz": 3.85, "highest_NQR_line_MHz": 2.96}, "S": {"Vzz_1e21_V_per_m2": -1.76, "asymmetry": 0.39, "isotope": "33S", "quadrupole_coupling_size_MHz": 2.95, "highest_NQR_line_MHz": 1.51}}}, "ground_state": {"method": "r²SCAN+rVV10", "program": "dft", "energy_above_hull_meV_per_atom": 246, "magnetic_order": "none"}, "notes_on_the_results": {"notes": ["By Löwdin's projections, N's p orbital along the axis of Vzz holds 1.50 electrons, and the two across it 1.13 each on average. These counts move charge from anions to cations, so they compare only between sites with like neighbours, and to about 0.03 electron. In our tests such counts followed large changes of a gradient, but not always those of about 10%.", "The remaining notes are on the crystal's structure and ground state.", "Its volume ends 7% smaller than in the measured structure from which it began. The calculation leaves out thermal and zero-point expansion."]}, "run_times": {"this_property": ["r²SCAN+rVV10 single point with electric field gradients (44 atoms, 105 k-points): 18 s on 16 vCPUs (AMD EPYC).", "r²SCAN+rVV10 single point (44 atoms, 105 k-points): 23 s on 16 vCPUs (AMD EPYC).", "Together these used 11 vCPU-minutes."]}}